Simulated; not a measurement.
{"formula": "C3H7ClN8", "space_group": "P-1", "property": "refractive index and optical absorption", "method": {"name": "r²SCAN+rVV10 by independent particles, moved to HSE06's gap, without excitons, local fields, phonons or spin–orbit coupling", "program": "dft", "known_error": "In our tests on three crystals of molecules or rare-gas atoms the refractive index was 6 to 9% too high, partly because their relaxed cells are denser than the measured ones."}, "notes": ["Local fields, which are strong in a molecule or a molecular ion, would lower the index most along its bonds, and can halve the birefringence.", "The onsets rest on HSE06's gap, which is too narrow in such crystals, and leave out excitons, which lower a real edge and so take back much of that error, or reverse it. In our two tests, that gap lay 0.3 and 0.4 eV above the measured edge of absorption.", "Coordinates of k are in the reciprocal axes of the conventional cell.", "The remaining notes are on the crystal's structure and ground state.", "In a crystal of molecules, the gap in r²SCAN+rVV10 was typically 35 to 45% narrower than by G₀W₀ in our tests."], "values": {"refractive_index_at_long_wavelengths": 1.76, "electronic_permittivity": 3.08, "refractive_index_at_589_nm": 1.79, "refractive_index_at_589_nm_by_polarisation": {"at 25° from b": 1.54, "at 30° from a": 1.85, "at 26° from c": 1.94}, "birefringence_at_long_wavelengths": 0.366, "birefringence_at_589_nm": 0.397, "abbe_number": 34, "onset_of_direct_absorption_at_1_per_μm_eV": 5.38, "onset_above_band_gap_eV": 0.13, "onset_of_direct_absorption_at_10_per_μm_eV": 5.42, "direct_absorption_at_589_nm_per_μm": 0, "efficiency_of_an_ideal_solar_cell_0.5_μm_thick_by_direct_absorption_percent": 0.0}, "structure": {"cell": {"a": 6.839, "b": 6.691, "c": 8.232, "alpha": 86.38, "beta": 78.51, "gamma": 74.1}, "sites": [["C", "2i", 0.0116, 0.1777, 0.1869], ["C", "2i", 0.2522, 0.685, 0.1371], ["C", "2i", 0.288, 0.7986, 0.8817], ["H", "2i", 0.0268, 0.604, 0.3046], ["H", "2i", 0.1276, 0.0678, 0.3931], ["H", "2i", 0.2614, 0.5641, 0.3705], ["H", "2i", 0.2959, 0.0516, 0.6021], ["H", "2i", 0.293, 0.1609, 0.2297], ["H", "2i", 0.3763, 0.8005, 0.5423], ["H", "2i", 0.4452, 0.3038, 0.8502], ["N", "2i", 0.0377, 0.2472, 0.0313], ["N", "2i", 0.1503, 0.1451, 0.284], ["N", "2i", 0.1548, 0.737, 0.0067], ["N", "2i", 0.1708, 0.6282, 0.2866], ["N", "2i", 0.1815, 0.8583, 0.7565], ["N", "2i", 0.2528, 0.9171, 0.5961], ["N", "2i", 0.4412, 0.7148, 0.081], ["N", "2i", 0.4672, 0.7887, 0.918], ["Cl", "2i", 0.3155, 0.3778, 0.6256]], "relaxed_in": "r²SCAN+rVV10", "starting_structure": "a calculated one from the Materials Cloud three-dimensional crystals database, as copied in the data set Massive Atomic Diversity"}, "ground_state": {"method": "r²SCAN+rVV10", "program": "dft", "energy_above_hull_meV_per_atom": 230, "magnetic_order": "none"}, "notes_on_the_results": {"notes": ["Every transition is moved up by 0.92 eV, which makes the least direct gap 5.25 eV, as in HSE06. That is also its band gap.", "The transition across r²SCAN+rVV10's least direct gap, at the zone-boundary point k = (0.5, 0, 0.5), is forbidden or nearly so: its Kane energy 2|p|²/m is under 0.01 eV. The first transition at that point whose mean Kane energy is 1 eV or more lies 0.17 eV higher.", "Some polarisation reaches 1 per μm at 5.33 eV, and at 5.71 eV all of them do, a spread of 0.38 eV. The first polarisation lies at 43° from a and the last at 25° from b, 60° apart. In between, the strongest absorption falls back to 1.0 per μm, at 5.36 eV.", "Up to 12 eV, the mean ε₂, smoothed by 0.1 eV, has peaks of 3.2 at 5.7 eV, 4.1 at 6.2 eV, 2.7 at 9.2 eV and 2.8 at 10.3 eV."]}, "run_times": {"this_property": ["HSE06 single point with band energies (38 atoms, 18 k-points, bands at 7 k-points): 17 s on 16 vCPUs (AMD EPYC).", "r²SCAN+rVV10 single point with independent-particle optics (38 atoms, 60 k-points, 155 bands, k·p interpolation between the k-points): 38 s on 16 vCPUs (Intel Xeon).", "r²SCAN+rVV10 single point with independent-particle optics (38 atoms, 60 k-points, 1 k-point for the optics, 57 empty bands): 22 s on 16 vCPUs (Intel Xeon).", "Together these used 21 vCPU-minutes."]}}